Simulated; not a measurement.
{"formula": "ZnAlON", "space_group": "Pca2_1", "property": "large polarons", "method": {"name": "r²SCAN, by Fröhlich's model and Feynman's solution of it, from the band masses, the Born charges and the vibrations at Γ", "program": "dft", "known_error": "In our tests on six simple semiconductors and halides, the electrons' coupling lay within 20% of the value that follows from measurements in five (listed by Devreese, arXiv:cond-mat/0004497) and was half of it in CuCl (whose measured phonon we took from memory), and holes, edges of d or f bands and compounds of Pb, Bi or Po weren't tested."}, "notes": ["Masses are in electron masses, at the polar phonons' energy from each band edge, and α is the Fröhlich coupling. The model leaves out short-range forces, which can trap a carrier whatever its α.", "The remaining notes are on the crystal's structure and ground state.", "The gap in r²SCAN is typically 20 to 30% too narrow, by our tests."], "values": {"electron_frohlich_coupling": 0.946, "electron_polaron_binding_meV": 77, "electron_polaron_mass_m_e": 0.38, "hole_frohlich_coupling": 2.31, "hole_polaron_binding_meV": 195, "hole_polaron_mass_m_e": 3.1, "mean_longitudinal_polar_phonon_meV": 81}, "structure": {"cell": {"a": 5.477, "b": 6.311, "c": 5.097}, "sites": [["Zn", "4a", 0.0759, 0.1397, 0], ["Al", "4a", 0.0864, 0.6173, 0.0008], ["O", "4a", 0.0664, 0.1388, 0.4019], ["N", "4a", 0.0964, 0.6099, 0.3679]], "relaxed_in": "r²SCAN", "starting_structure": "a calculated one from the Open Quantum Materials Database"}, "ground_state": {"method": "r²SCAN", "program": "dft", "energy_above_hull_meV_per_atom": 9, "magnetic_order": "none"}, "notes_on_the_results": {"notes": ["ε∞ is 4.11 and ε₀ is 8.68, and 1/ε∞ − 1/ε₀, as a mean over directions, is 0.128. The longitudinal polar modes that screen most lie between 50 and 105 meV.", "Electrons, at Γ: the conductivity mass is 0.32, and α uses ⟨√m⟩² = 0.31. Summed over the polar modes, α is 0.95, and with a mean phonon of 81 meV the length √(ħ/2mω) is 12.3 Å. The polaron is bound by 77.3 meV, and its mass is 0.38.", "Holes, at Γ: the conductivity mass is 1.7, and α uses ⟨√m⟩² = 2.0. Summed over the polar modes, α is 2.31, and with a mean phonon of 82 meV the length √(ħ/2mω) is 4.9 Å. The polaron is bound by 195 meV, and its mass is 3.1. With the band's anisotropy, the coupling adds to the polaron's mass, to first order, as α = 3.20 would in a round band. By direction and band, the masses run from about 0.40 to 5.4 or more, so one mass stands for them only roughly. So heavy a carrier, with so short a length, may really be a small polaron, which this model doesn't describe. The band is no ellipsoid, and by a rough estimate its warping could change the polaron's mass by a tenth to a fifth.", "Each band within 0.12 eV of an edge is calculated out to 0.4 Å⁻¹ from it, and interpolated smoothly between the calculated directions. The conductivity mass is from the carriers' mean squared speed in those bands, by Boltzmann's weights. Their kT is set to two fifths of the phonons' energy, so that a parabolic band's current would be carried at that energy.", "For the coupling and the range of masses, a band is taken as a parabola in each direction, which understates α and the polaron's mass where it flattens further out. Where it doesn't reach the phonons' energy, the parabola is fitted where it comes nearest to that, and is rough. In the coupling, a split-off band counts by its Boltzmann factor at 300 K, or is left out if it's over 0.04 eV away and flat in some direction. A polaron's mass is the conductivity mass times the factor that Feynman's whole solution gives for the ellipsoid that best fits its band.", "The remaining notes are on the crystal's structure and ground state.", "The crystal lies 9 meV per atom above another structure of this formula, one from OQMD in space group Pmc2_1."]}, "run_times": {"this_property": ["r²SCAN DFPT Γ-point phonons, permittivity and Born charges with their ground state (16 atoms, 96 k-points, further k-points of its own for the field's response): 36 s on 16 vCPUs (AMD EPYC).", "r²SCAN single point with band energies (16 atoms, 54 k-points, bands at 56 k-points): 23 s on 4 vCPUs (AMD EPYC).", "Together these used 11 vCPU-minutes."]}}